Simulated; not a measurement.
{"formula": "PbCuMn2Cl8", "space_group": "Cmmm", "property": "refractive index and optical absorption", "method": {"name": "r²SCAN+U+rVV10 by independent particles, moved to HSE06's gap, without excitons, local fields, phonons or spin–orbit coupling", "program": "dft", "known_error": "We have no test on magnets, and in our tests on 54 other crystals with direct gaps over 1.2 eV, it missed the refractive index measured below the gap by 3% on average."}, "notes": ["HSE06 can hold up moments and open a false gap in a compound that is really a metal, as many with one d electron or a mixed valence are.", "The onsets share the error of HSE06's gap. In our tests on 44 magnetic insulators of 3d metals, HSE06 missed the measured gap, mostly an edge of absorption, by 0.7 eV on average, and was usually too wide.", "The remaining notes are on the crystal's structure and ground state.", "r²SCAN binds monovalent Cu in halides too weakly against divalent Cu and the metal, by 0.3 to 0.5 eV for each Cu atom in our tests against measurement. So it makes the real CuCl, CuBr and CuI unstable, and halides with less Cu too stable.", "r²SCAN+U+rVV10 can choose the wrong magnetic order, or give one to a crystal that really has none."], "caution": "Some of these results are doubtful; see the notes after them.", "structure": {"cell": {"a": 8.438, "b": 8.928, "c": 7.753}, "sites": [["Pb", "2a", 0, 0, 0], ["Cu", "2d", 0, 0, 0.5], ["Mn", "4l", 0, 0.5, 0.2678], ["Cl", "4i", 0, 0.324, 0], ["Cl", "4j", 0, 0.3067, 0.5], ["Cl", "8o", 0.1985, 0, 0.2909]], "relaxed_in": "r²SCAN+U+rVV10 (U = 1.7 eV on Mn)", "starting_structure": "a calculated one from the Alexandria database"}, "values": {"refractive_index_at_long_wavelengths": 2.04, "electronic_permittivity": 4.16, "refractive_index_at_589_nm": 2.28, "refractive_index_at_589_nm_by_polarisation": {"along a": 2.52, "along b": 1.88, "along c": 2.43}, "birefringence_at_long_wavelengths": 0.283, "birefringence_at_589_nm": 0.637, "abbe_number": null, "onset_of_direct_absorption_at_1_per_μm_eV": 1.67, "onset_above_band_gap_eV": 0.04, "onset_of_direct_absorption_at_10_per_μm_eV": 2.13, "direct_absorption_at_589_nm_per_μm": 8.4, "efficiency_of_an_ideal_solar_cell_0.5_μm_thick_by_direct_absorption_percent": 27.3}, "ground_state": {"method": "r²SCAN+U+rVV10", "program": "dft", "energy_above_hull_meV_per_atom": 76, "magnetic_order": "antiferromagnetic"}, "notes_on_the_results": {"notes": ["Every transition is moved up by 1.11 eV, which makes the least direct gap 1.65 eV, as in HSE06. The band gap in HSE06 is 1.62 eV, and without phonons nothing is absorbed between the two.", "The transition across r²SCAN+U+rVV10's least direct gap is weak: its Kane energy 2|p|²/m is 0.05 eV, as a mean over polarisations (0.14 along a, 0.00 along b and 0.00 along c). No transition at that point up to 3.0 eV higher has a mean Kane energy of 1 eV.", "Some polarisation reaches 1 per μm at 1.65 eV, and at 1.82 eV all of them do, a spread of 0.17 eV. By axis, it is first reached at 1.65 eV along a, 1.82 eV along b and 1.81 eV along c.", "Up to 9 eV, the mean ε₂, smoothed by 0.1 eV, has peaks of 1.5 at 2.1 eV, 3.6 at 2.7 eV, 0.71 at 3.5 eV and 4.4 at 7.1 eV.", "Light of 589 nm lies above the direct gap, so the index there is the real part of a complex one, which we haven't tested and which can change fast with the wavelength. The mean index rises by 0.2390 from 656 to 486 nm, for an Abbe number of 5.3, which doesn't count, since the crystal absorbs at or near those wavelengths.", "Sunlight (AM1.5G) offers 24.7 mA/cm² above the band gap of 1.62 eV, of which a film 500 nm thick on a mirror, with no reflection at its front, absorbs 22.4. With only the radiative loss of a perfect absorber with that gap, a film's efficiency would be 27.3%. That is as uncertain as the absorption near the edge.", "The shift exceeds the gap that it corrects, so the strength of the absorption near the edge is uncertain. Where that absorption is strong, the index is uncertain too, even at long wavelengths. In a magnet one shift for all transitions is crude, and those within an ion's own shell, which colour many such crystals, are missing. If p, d or f levels of Pb form a band edge, spin–orbit coupling mixes them, which can brighten a weak or forbidden transition, though not one that parity forbids, and can shrink the spread between polarisations.", "The remaining notes are on the crystal's structure and ground state.", "The crystal's relaxation moved far from the starting structure.", "The crystal's relaxation began in space group C2/m with 12 atoms in the primitive cell, and ended within 0.03 Å of the higher symmetry of space group Cmmm.", "The crystal has moments on Cu, which has no U, and in our tests on such compounds the gap in r²SCAN+U+rVV10 was typically a third of HSE06's."]}, "run_times": {"this_property": ["HSE06 single point with band energies (24 atoms, 16 k-points, bands at 4 k-points, spin-polarised): 1.7 min on 16 vCPUs (Intel Xeon).", "r²SCAN+U+rVV10 single point with independent-particle optics (24 atoms, 72 k-points, 36-point k-mesh for the optics, 246 bands, k·p interpolation between the k-points, spin-polarised): 94 s on 16 vCPUs (Intel Xeon).", "r²SCAN+U+rVV10 single point with independent-particle optics (24 atoms, 72 k-points, 1 k-point for the optics, 56 empty bands, spin-polarised): 2.6 min on 16 vCPUs (Intel Xeon).", "Together these used 94 vCPU-minutes."]}}